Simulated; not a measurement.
{"formula": "Hg3CdS4", "space_group": "I-42m", "property": "point defect", "of": {"defect": "Mn on Cd's site"}, "method": {"name": "HSE06 supercell at one k-point, with the atoms held where r²SCAN+rVV10 left them after a search in PBEsol, and corrected for its size", "program": "VASP 6.6.1, with our DFT code for the band gap and the permittivities, and pydefect 0.10.1 for the correction", "known_error": "Twelve levels of V to Ni in five semiconductors, none an oxide or halide, lay 0.2 eV too near the valence band on average and up to 0.75."}, "notes": ["Where Mn has a partly filled d or f shell, its levels are less sure, since its structures and spins are r²SCAN's, and a hybrid too can misplace such a shell.", "The remaining notes are on the crystal's structure and ground state.", "The ground state's two gaps alone don't show whether spin–orbit coupling has inverted the bands."], "caution": "Some of these results are doubtful; see the notes after them.", "values": {"host_band_gap_eV": 0.82, "stable_charges": [0], "transition_levels": []}, "structure": {"cell": {"a": 5.883, "c": 11.767}, "sites": [["Hg", "2a", 0, 0, 0], ["Hg", "4d", 0, 0.5, 0.25], ["Cd", "2b", 0, 0, 0.5], ["S", "8i", 0.2484, 0.2484, 0.3758]], "relaxed_in": "r²SCAN+rVV10", "starting_structure": "a calculated one from the Alexandria database"}, "ground_state": {"method": "r²SCAN+rVV10", "program": "our DFT code", "energy_above_hull_meV_per_atom": 35, "magnetic_order": "none"}, "notes_on_the_results": {"notes": ["Charges from +3 to −1 were calculated, in a supercell of 48 atoms whose images lie 11.0 Å apart. There, at one mean-value k-point, away from Γ, VASP relaxed 24 defect structures with PBEsol, and then, with r²SCAN+rVV10, the best at each charge that the defect held. A relaxation stops, often at its first step in the second functional, once it is predicted to gain under 4 meV more in the first or 8 meV in the second, and that gain is counted. One that runs out of steps may have up to 50 meV left. The size correction (after Kumagai and Oba) uses a static permittivity of 18.3 to 18.4 by axis, from our DFT code's perturbation theory with r²SCAN. That functional gives this crystal a direct gap of only 0.24 eV, so the permittivity is a rough one, from a coarse k-mesh that avoids the points of high symmetry.", "VASP then ran HSE06 on four of the defect's structures and on the perfect cell, with the atoms held. Those are the states that were stable in r²SCAN or might become so, and the hybrid hasn't tested any other charge. The valence-band top is the perfect cell's highest level, moved by r²SCAN's step from its k-point to the true top, and the gap of 0.8 eV is HSE06's by our DFT code. These values leave out spin–orbit coupling, which narrows the ground state's gap by 0.05 eV.", "The defect is neutral at every Fermi level, with no level found in the gap. No positive state was found to be stable in the gap (though the crossing (+1/0) lies only 0.25 eV inside the valence band). No negative state was found to be stable in the gap.", "Counting from the valence-band top, the study from r²SCAN+rVV10's energies, in the same gap, has (+1/0) at 0.12 eV.", "At a charge of 0, with five unpaired electrons and 97% of the atoms' spin on one Mn, it has 4 S at 2.41 Å, where Cd had 4 S at 2.53 Å.", "Places off the site weren't searched at a charge of +3, and so small an ion may lie lower at one. Only the nearest neighbours are listed, so longer bonds may be left out.", "The remaining notes are on the crystal's structure and ground state.", "In r²SCAN+rVV10, a gap as narrow as this crystal's is often half the real one, or less."]}, "run_times": {"this_property": ["Our DFT code, r²SCAN single point, 2 runs (8 atoms): 7 s (200 k-points) and 10 s (75 k-points) on 4 vCPUs.", "Our DFT code, r²SCAN single point with band energies, 3 runs (8 atoms): from 7 s (147 k-points, bands at 3 k-points) to 22 s (147 k-points, bands at 70 k-points) on 4 vCPUs, summing to 37 s.", "Our DFT code, HSE06 single point (8 atoms, 75 k-points): 35 s on 16 vCPUs (AMD EPYC).", "Our DFT code, HSE06 single point with band energies (8 atoms, 75 k-points, bands at 3 k-points): 58 s on 16 vCPUs (AMD EPYC).", "Our DFT code, r²SCAN DFPT permittivity and Born charges with their ground state (8 atoms, 75 k-points): 9.1 min on 4 vCPUs (AMD EPYC).", "Our DFT code, r²SCAN DFPT Γ-point phonons with their ground state (8 atoms, 75 k-points): 7.1 min on 16 vCPUs (AMD EPYC).", "pydefect, finite-size charge corrections, 27 runs: 2 to 3 s each on 4 vCPUs, summing to 62 s.", "Its runs, timed or not, include those on the perfect crystal, and the semilocal search for the defect's structures."]}}